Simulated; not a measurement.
{"formula": "KCuThS3", "space_group": "Cmcm", "property": "phonon spectrum", "method": {"name": "harmonic phonons by finite displacements in r²SCAN", "program": "Our DFT code for the forces and phonopy 4.13 for the interpolation, with our own scripts for the force constants and sums", "known_error": "In our tests of r²SCAN, 11 of 136 crystals with a measured structure had an imaginary mode, and in 7 crystals whose lowest mode was at 20i to 73i cm⁻¹, VASP's lay within 9 cm⁻¹ of it."}, "notes": ["The force constants are from frozen waves at 6 distinct wavevectors, on a superlattice that is at least 8 Å across.", "The LO–TO splitting is from Born charges and ε∞ found by perturbation theory in our DFT code with r²SCAN.", "The zone's boundary is listed only where a wave doubles the cell.", "The dispersion's lines are in the reciprocal axes of the conventional cell, and run from Γ up to the wave that doubles the primitive cell. A point with * is interpolated, which is least sure for the lowest branches, and can make a real mode imaginary. At ζ = 0 the longitudinal modes have their shift for that direction. On a superlattice under 10 Å across, a low mode with * can be off by half or more, as one was in our test of HfVGe.", "A negative frequency is an imaginary one.", "Wavevectors q are in the reciprocal axes of the conventional cell. After ≡ comes the shortest equivalent one.", "The vibrations are calculated without spin–orbit coupling, which can shift them with such heavy atoms.", "The remaining notes are on the crystal's structure and ground state.", "r²SCAN puts Cu's and Ag's filled d levels too high, so such a compound's gap is typically 0.6 to 1.1 eV too narrow, and can close."], "caution": "Some of these results are doubtful; see the notes after them.", "structure": {"cell": {"a": 4.085, "b": 13.931, "c": 10.594}, "sites": [["K", "4c", 0, 0.256, 0.25], ["Cu", "4c", 0, 0.5314, 0.25], ["Th", "4a", 0, 0, 0], ["S", "4c", 0, 0.936, 0.25], ["S", "8f", 0, 0.3747, 0.5701]], "relaxed_in": "r²SCAN", "starting_structure": "a measured one from the Crystallography Open Database"}, "values": {"has_imaginary_modes": true, "most_imaginary_frequency_cm-1": -10, "most_imaginary_at": "q = (1, 0, 0) ≡ (0, 1, 0)", "highest_frequency_cm-1": 334, "optical_frequencies_at_gamma_cm-1": [49, 57, 71, 71, 78, 78, 79, 88, 93, 96, 113, 115, 121, 122, 125, 178, 180, 204, 210, 214, 218, 227, 228, 230, 233, 249, 254, 256, 268, 274, 280, 285, 334], "frequencies_at_zone_boundary_cm-1": {"q = (1, 0, 0) ≡ (0, 1, 0)": [-10, 31, 32, 44, 58, 70, 73, 74, 78, 82, 91, 92, 95, 102, 110, 114, 136, 141, 177, 178, 205, 212, 216, 219, 226, 226, 228, 233, 253, 254, 261, 264, 287, 288, 292, 332], "q = (0, 0, 1/2)": [22, 22, 37, 37, 68, 68, 76, 76, 86, 86, 89, 89, 94, 94, 122, 122, 127, 127, 179, 179, 209, 209, 218, 218, 230, 230, 235, 235, 252, 252, 264, 264, 281, 281, 332, 332], "q = (1, 0, 1/2) ≡ (0, 1, 1/2)": [32, 32, 45, 45, 63, 63, 76, 76, 83, 83, 90, 90, 92, 92, 109, 109, 138, 138, 178, 178, 210, 210, 217, 217, 230, 230, 232, 232, 252, 252, 264, 264, 285, 285, 323, 323], "q = (1/2, 1/2, 0)": [56, 57, 65, 66, 74, 79, 86, 86, 88, 102, 104, 107, 112, 114, 123, 126, 128, 141, 201, 203, 208, 215, 216, 216, 224, 240, 241, 246, 255, 261, 264, 265, 267, 267, 296, 332], "q = (1/2, 1/2, 1/2)": [60, 60, 66, 66, 78, 78, 86, 86, 97, 97, 103, 103, 114, 114, 122, 122, 135, 135, 204, 204, 208, 208, 216, 216, 233, 233, 243, 243, 261, 261, 263, 263, 266, 266, 318, 318]}, "dispersion_cm-1": {"(ζ, 0, 0)": {"ζ = 0": [0, 0, 0, 49, 57, 71, 71, 78, 78, 79, 88, 93, 96, 113, 115, 121, 122, 125, 178, 196, 204, 210, 218, 227, 228, 230, 233, 249, 254, 256, 268, 274, 280, 285, 295, 334], "ζ = 1/2*": [56, 57, 65, 66, 74, 79, 86, 86, 87, 102, 106, 107, 110, 115, 118, 128, 136, 136, 200, 203, 208, 215, 216, 216, 224, 239, 242, 246, 255, 261, 264, 266, 266, 267, 297, 332], "ζ = 1": [-10, 31, 32, 44, 58, 70, 73, 74, 78, 82, 91, 92, 95, 102, 110, 114, 136, 141, 177, 178, 205, 212, 216, 219, 226, 226, 228, 233, 253, 254, 261, 264, 287, 288, 292, 332]}, "(0, ζ, 0)": {"ζ = 0": [0, 0, 0, 49, 57, 71, 71, 78, 78, 79, 89, 93, 96, 113, 115, 121, 122, 145, 178, 180, 204, 210, 214, 218, 227, 228, 233, 235, 249, 254, 256, 274, 280, 285, 297, 334], "ζ = 1/2*": [8, 21, 30, 39, 57, 71, 72, 72, 78, 87, 90, 92, 94, 107, 112, 114, 135, 141, 178, 179, 205, 211, 215, 218, 227, 228, 230, 233, 251, 255, 257, 269, 284, 286, 295, 333], "ζ = 1": [-10, 31, 32, 44, 58, 70, 73, 74, 78, 82, 91, 92, 95, 102, 110, 114, 136, 141, 177, 178, 205, 212, 216, 219, 226, 226, 228, 233, 253, 254, 261, 264, 287, 288, 292, 332]}, "(0, 0, ζ)": {"ζ = 0": [0, 0, 0, 49, 57, 71, 71, 78, 78, 83, 88, 93, 96, 115, 121, 122, 125, 127, 178, 180, 204, 210, 214, 227, 228, 230, 233, 238, 249, 256, 262, 268, 274, 285, 329, 334], "ζ = 1/4*": [8, 20, 36, 41, 51, 74, 77, 77, 77, 84, 87, 94, 95, 105, 121, 124, 126, 127, 178, 179, 206, 212, 212, 224, 228, 232, 232, 238, 250, 255, 262, 266, 277, 284, 330, 334], "ζ = 1/2": [22, 22, 37, 37, 68, 68, 76, 76, 86, 86, 89, 89, 94, 94, 122, 122, 127, 127, 179, 179, 209, 209, 218, 218, 230, 230, 235, 235, 252, 252, 264, 264, 281, 281, 332, 332]}}, "density_of_states": {"bin_width_cm-1": 20, "percent_of_modes": [0, 2, 5, 11, 12, 12, 7, 0, 1, 3, 12, 9, 9, 10, 2, 2, 3], "percent_imaginary": "<0.1"}, "mean_frequency_cm-1": null, "zero_point_energy_meV_per_atom": null, "vibrational_entropy_J_per_K_mol_atoms": null, "isochoric_heat_capacity_J_per_K_mol_atoms": null}, "ground_state": {"method": "r²SCAN", "program": "our DFT code", "energy_above_hull_meV_per_atom": 0, "magnetic_order": "none"}, "notes_on_the_results": {"notes": ["There are imaginary modes at 1 of the 6 wavevectors that were calculated. The lowest calculated mode is 10i cm⁻¹ at the zone-boundary point q = (1, 0, 0) ≡ (0, 1, 0). It has 49% of its kinetic energy on Th, 22% on S, 19% on K and 11% on Cu, and moves the atoms mostly along c. K moves furthest. So the crystal would probably distort at 0 K, unless zero-point motion prevents it. Heat can make such a structure stable, which harmonic phonons can't show.", "The optical frequencies at Γ are without the shift of the longitudinal modes, which takes none above the highest.", "The sums over the modes don't count as values, since they need every mode to be real. With every imaginary mode taken as a real one of the same size, the sums over the zone give a mean frequency of 167 cm⁻¹, a zero-point energy of 31.0 meV per atom, and at 298 K an entropy of 35.1 and a heat capacity of 23.4 J/(K·mol of atoms). The lowest gap in the spectrum runs from 145 to 177 cm⁻¹."]}, "run_times": {"this_property": ["Our DFT code, r²SCAN single point (12 atoms, 96 k-points): 16 s on 4 vCPUs (AMD EPYC).", "Our DFT code, r²SCAN single point, 54 runs: from 10 s (12 atoms, 96 k-points) to 36 s (24 atoms, 48 k-points) on 16 vCPUs (AMD EPYC), summing to 20 min.", "Our DFT code, r²SCAN DFPT permittivity and Born charges with their ground state (12 atoms, 81 k-points, further k-points of its own for the field's response): 33 s on 16 vCPUs (AMD EPYC).", "phonopy, phonon spectrum and thermal properties from given force constants (12 atoms): 4 s on 4 vCPUs (AMD EPYC).", "phonopy, phonon density of states from given force constants (12 atoms): 3 s on 4 vCPUs (AMD EPYC).", "phonopy, phonon dispersion from given force constants (12 atoms): 2 s on 4 vCPUs (AMD EPYC).", "Together these used 5.5 vCPU-hours."]}}